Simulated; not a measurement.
{"formula": "NdDy3S6", "space_group": "P2_1/m", "property": "band gap", "method": {"name": "HSE06, without phonons or spin–orbit coupling", "program": "our DFT code", "known_error": "In our tests on six semiconductors with 4f electrons in the core, HSE06's gap was narrower than the measured one, mostly an edge of absorption, by 0.35 eV on average and by up to 0.6."}, "notes": ["Real 4f levels can lie within the gap, and absorb light below it.", "The remaining notes are on the crystal's structure and ground state.", "Nd and Dy are calculated as trivalent, with their 4f electrons held in the core, so those moments and levels are left out. Their PAW files are pslibrary's, regenerated with an added f projector that was set by agreement with VASP."], "structure": {"cell": {"a": 11.063, "b": 3.983, "c": 11.343, "beta": 108.72}, "sites": [["Nd", "2e", 0.0484, 0.25, 0.1941], ["Dy", "2e", 0.1614, 0.25, 0.5862], ["Dy", "2e", 0.4397, 0.25, 0.3323], ["Dy", "2e", 0.6805, 0.25, 0.0025], ["S", "2e", 0.1171, 0.25, 0.963], ["S", "2e", 0.3955, 0.25, 0.5594], ["S", "2e", 0.4777, 0.25, 0.1116], ["S", "2e", 0.7366, 0.25, 0.7729], ["S", "2e", 0.8043, 0.25, 0.2513], ["S", "2e", 0.918, 0.25, 0.5946]], "relaxed_in": "r²SCAN", "starting_structure": "a calculated one from the Alexandria database"}, "values": {"band_gap_eV": 1.81, "gap_type": "direct", "valence_top_at": "Γ", "conduction_bottom_at": "Γ", "least_direct_gap_eV": 1.81}, "ground_state": {"method": "r²SCAN", "program": "our DFT code", "energy_above_hull_meV_per_atom": 0, "band_gap_eV": 1.33, "magnetic_order_without_4f_moments": "none"}, "run_times": {"this_property": ["Our DFT code, HSE06 single point with band energies (20 atoms, 36 k-points, bands at 3 k-points): 5.9 min on 32 vCPUs (Intel Xeon)."]}}